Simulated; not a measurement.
{"formula": "LiYF4", "space_group": "I4_1/a", "property": "relaxed structure and ground state", "method": {"name": "PBE+D3", "program": "dft", "in_general": "The crystal is relaxed with density functional theory in a plane-wave PAW code, using PBE+D3, with spin. That is PBE, a GGA functional, with the D3(BJ) correction for dispersion forces. DFT starts from a learned potential's guess (PET-MAD or PET-OMat) where that lies near the starting structure, and from the starting structure too where the guess goes far. A few collinear magnetic orders are tried wherever a moment survives, and the relaxation keeps the starting symmetry unless such an order lowers it. All this is at 0 K, for perfectly ordered crystals, without zero-point energy, spin–orbit coupling or a Hubbard U."}, "values": {"volume_Å3_per_atom": 12.05, "density_g_per_cm3": 3.95, "formation_energy_eV_per_atom": -3.806, "band_gap_eV": 8.07, "least_direct_gap_eV": 8.12, "magnetic_order": "none"}, "structure": {"origin_choice": 2, "cell": {"a": 5.183, "c": 10.768}, "sites": [["Li", "4a", 0, 0.25, 0.125], ["Y", "4b", 0, 0.25, 0.625], ["F", "16f", 0.1647, 0.0304, 0.7941]], "relaxed_in": "PBE+D3", "starting_structure": "a measured one from the Crystallography Open Database", "before_relaxation": {"space_group": "I4_1/a", "origin_choice": 2, "cell": {"a": 5.164, "c": 10.741}, "sites": [["Li", "4a", 0, 0.25, 0.125], ["Y", "4b", 0, 0.25, 0.625], ["F", "16f", 0.1645, 0.0317, 0.7937]]}}, "measured": ["Measured at an unlisted temperature: a = 5.164 Å and c = 10.741 Å (Garcia and Ryan, Acta Crystallographica C, 1993; COD 2001129). The relaxed volume is 1.0% larger. In the measured cell, the relaxed fractional coordinates put every atom within 0.01 Å of its measured place."], "notes_on_the_results": {"notes": ["Relaxed LiYF₄: space group I4_1/a, 12 atoms in the primitive cell, 12.05 Å³ per atom, 3.95 g/cm³", "Neighbours: Li has 4 F at 1.90 Å [LiF₄ tetrahedron, angles 102 to 125°]. Y has 8 F (4 at 2.25 and 4 at 2.31 Å) [YF₈ triangular dodecahedron]. F has 1 Li at 1.90 Å and 2 Y at 2.25 and 2.31 Å. The shortest Li–Y distance is 3.67 Å, Li–Li 3.74 Å and Y–Y 3.74 Å.", "Formation energy: −3.806 eV per atom, from bcc Li (space group Im-3m), hcp Y (space group P6_3/mmc) and F₂ molecules.", "Magnetism: no moments survive from a start with parallel spins.", "Band gap (PBE+D3): 8.07 eV, indirect, from the zone-boundary point k = (0, 0, 1) to Γ. The least direct gap is 8.12 eV, at Γ. Here k is in the reciprocal axes of the conventional cell."]}, "run_times": {"this_calculation": ["PBE+D3 single point, 2 runs (12 atoms): 4 s (245 k-points) and 6 s (75 k-points, spin-polarised) on 4 vCPUs (Intel Xeon).", "PBE+D3 relaxation (12 atoms, 75 k-points, 5 steps): 10 s on 4 vCPUs (Intel Xeon).", "PBE+D3 single point with band energies, 2 runs (12 atoms, 75 k-points): 6 s (bands at 6 k-points) and 8 s (bands at 81 k-points) on 4 vCPUs (Intel Xeon).", "s-dftd3, D3 dispersion energies at several volumes (12 atoms): 1 s on 4 vCPUs (AMD EPYC).", "Together these used 2.3 vCPU-minutes."]}}